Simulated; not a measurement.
{"formula": "TiP2S6", "space_group": "R3", "property": "one free layer's structure and bands, and the energy to peel it off the crystal", "method": {"name": "r²SCAN+rVV10, with HSE06 for the gap that is marked so", "program": "dft", "known_error": "In our tests its exfoliation energies lay within the wide scatter of measurements for three crystals and 35% under the one measurement for a fourth, the gaps of 11 monolayers were on average a fifth narrower than tunnelling spectra give on a substrate (which itself narrows them), and the ionisation energies of three dichalcogenides were within 0.15 eV of the usual values on a substrate, so that with the narrow gaps their affinities came out 0.4 to 0.6 eV too large, while wide-gap BN's ionisation energy was 1.5 eV too small. Those tests were all without HSE06."}, "notes": ["The layer's values leave out spin–orbit coupling.", "The shortest contact between the crystal's layers is S–S.", "The layer was relaxed with about 14 Å of vacuum between its images, keeping its symmetry, and wasn't tested for distortions or unstable vibrations. Its cell is converged to about 0.3% by its stress, with any steps made between relaxations in fixed cells.", "The space group and the ground state are the bulk crystal's, as are the sizes of the errors in the later notes, though their warnings about the method hold for the layer too.", "The remaining notes are on the crystal's structure and ground state.", "The gap in r²SCAN+rVV10 is typically 20 to 30% too narrow, by our tests."], "caution": "Some of these results are doubtful; see the notes after them.", "structure": {"free_layer": {"layer_group_in_its_standard_setting": "p312", "cell": {"a": 6.021, "b": 6.021, "gamma": 120.0}, "columns": ["element", "x", "y", "height_Å"], "atoms": [["Ti", 0.0, 0.0, 0.0], ["P", 0.3333, 0.6667, -1.079], ["P", 0.3333, 0.6667, 1.079], ["S", 0.0307, 0.7088, -1.606], ["S", 0.2912, 0.322, -1.606], ["S", 0.6781, 0.9693, -1.606], ["S", 0.0307, 0.322, 1.606], ["S", 0.2912, 0.9693, 1.606], ["S", 0.6781, 0.7088, 1.606]], "relaxed_in": "r²SCAN+rVV10"}, "bulk_crystal": {"cell": {"a": 6.004, "c": 19.084}, "sites": [["Ti", "3a", 0, 0, 0], ["P", "3a", 0, 0, 0.2764], ["P", "3a", 0, 0, 0.3897], ["S", "9b", 0.0105, 0.3701, 0.7501], ["S", "9b", 0.0117, 0.6396, 0.5829]], "relaxed_in": "r²SCAN+rVV10", "starting_structure": "a calculated one from the Alexandria database"}}, "values": {"exfoliation_energy_meV_per_Å2": 15.8, "exfoliation_energy_meV_per_atom": 55, "layer_band_gap_eV": 1.61, "layer_gap_is_direct": null, "layer_least_direct_gap_eV": 1.64, "layer_least_direct_gap_at": "K", "layer_band_gap_hse06_eV": 2.32, "layer_ionisation_energy_eV": 6.67, "layer_electron_affinity_eV": 5.06, "layer_magnetic_order": "none", "layer_thickness_between_outermost_nuclei_Å": 3.21, "layer_strain_when_freed_percent": 0.3, "layer_spacing_in_the_crystal_Å": 6.36, "shortest_contact_between_layers_Å": 3.68}, "ground_state": {"method": "r²SCAN+rVV10", "program": "dft", "energy_above_hull_meV_per_atom": 0, "magnetic_order": "none"}, "notes_on_the_results": {"notes": ["The layer's gap comes out indirect, with its valence top at K and its conduction bottom at M, but by under 0.1 eV, too little for the method to settle.", "In HSE06, by the DFT code, at the same positions and without spin–orbit coupling, the layer's gap is 2.32 eV, direct or nearly so. The crystal's gap in HSE06 is 2.14 eV."]}, "run_times": {"this_property": ["r²SCAN+rVV10 single point, 8 runs (9 atoms): from 7 s to 13 s (both of those: 80 k-points) on 4 vCPUs (AMD EPYC), summing to 84 s.", "r²SCAN+rVV10 relaxation in a fixed cell, 3 runs (9 atoms, 16 k-points, cell with vacuum): from 13 s (5 steps) to 16 s (4 steps) on 4 vCPUs (AMD EPYC), summing to 43 s.", "r²SCAN+rVV10 single point with band energies (9 atoms, 16 k-points, bands at 18 k-points, cell with vacuum): 17 s on 4 vCPUs (AMD EPYC).", "r²SCAN+rVV10 single point with band energies (9 atoms, 16 k-points, bands at 30 k-points, cell with vacuum): 7 s on 16 vCPUs (AMD EPYC).", "HSE06 single point with band energies, 2 runs (9 atoms): 22 s (81 k-points, bands at 4 k-points) and 35 s (32 k-points, bands at 3 k-points, cell with vacuum) on 16 vCPUs (AMD EPYC).", "Together these used 27 vCPU-minutes."]}}